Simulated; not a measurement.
{"formula": "SrZn4Ge3", "space_group": "P4/mmm", "property": "surface energy and work function", "of": {"face": "(1 0 2)", "termination": "Zn, with Ge at 0.50 Å beneath it as cut"}, "method": {"name": "r²SCAN on a slab", "program": "dft", "known_error": "In our r²SCAN tests, work functions were 0.2 eV too low on average and up to 0.7 (37 faces of 16 crystals), and five elements' mean surface energies within 21% of measurement; compounds' are untested."}, "notes": ["The surface stress is rough: in our test on one face of a metal, it went from 0.8 to 1.9 N/m with the mesh and the thickness.", "The slab is bare and stoichiometric. A learned potential (PET-OMat) chose its cut and starting positions, from which r²SCAN relaxed it. A reconstruction may have been missed, and no other thickness was tried."], "caution": "Some of these results are doubtful; see the notes after them.", "structure": {"cell": {"a": 4.419, "c": 7.885}, "sites": [["Sr", "1a", 0, 0, 0], ["Zn", "4i", 0, 0.5, 0.3239], ["Ge", "1b", 0, 0, 0.5], ["Ge", "2h", 0.5, 0.5, 0.1594]], "relaxed_in": "r²SCAN", "starting_structure": "a calculated one from the Alexandria database", "slab": {"atoms": 32, "thickness_A": 11.8, "surface_cell": {"a": 4.42, "b": 11.84, "gamma": 90.0}}}, "values": {"surface_energy_J_per_m2": 0.56, "work_function_eV": 4.05, "tensile_surface_stress_averaged_over_directions_N_per_m": 1.4, "outer_atoms_move_out_from_slab_middle_A": {"Zn": -0.79}}, "ground_state": {"method": "r²SCAN", "program": "dft", "energy_above_hull_meV_per_atom": 42, "magnetic_order": "none"}, "notes_on_the_results": {"notes": ["Relaxing moves Zn atoms by up to 1.1 Å, so the values are of a face that has rearranged, and may no longer end as it was cut.", "The cut breaks 11.5 Sr–Zn (3.38 Å), 7.6 Sr–Ge (3.37 Å), 7.6 Zn–Ge (2.56 to 2.61 Å), 1.9 Ge–Ge (2.51 Å) and 1.9 Zn–Zn (2.78 Å) bonds per nm², besides 7.6 Zn–Zn (3.12 Å) contacts, for the two new faces together."]}, "run_times": {"this_property": ["The learned potential PET-OMat, first guess at the structure, which DFT may not use (8 atoms): 7 s on 4 vCPUs (Intel Xeon).", "The learned potential PET-OMat, screening and relaxations of candidate slabs, 3 runs (at most 112 atoms): from 46 s (1 face) to 4.1 min (12 faces) on 16 vCPUs, summing to 7.2 min.", "r²SCAN relaxation in a fixed cell, 3 runs (cell with vacuum): from 21 s (32 atoms, 36 k-points, 4 steps) to 95 s (32 atoms, 36 k-points, 14 steps) on 16 vCPUs, summing to 3.5 min.", "r²SCAN single point, 3 runs: from 21 s (8 atoms, 1,365 k-points) to 3.0 min (32 atoms, 65 k-points, cell with vacuum) on 4 vCPUs, summing to 4.4 min.", "r²SCAN single point, 3 runs: from 11 s (16 atoms, 9×9×9 k-mesh) to 32 s (24 atoms, 91 k-points, cell with vacuum) on 16 vCPUs (AMD EPYC), summing to 66 s.", "Together these used 3.4 vCPU-hours.", "These runs were for 3 cuts of its faces together."]}}